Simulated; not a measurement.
{"property": "capture of carriers at a defect's level", "host": "α-Al₂O₃", "formula": "Al2O3", "space_group": "R-3c", "defect": "an interstitial Fe", "symbol": "Fe_i", "level": "(+3/+2)", "series": ["Capture at the levels of Fe_i in α-Al₂O₃", "Capture at the (+3/+2) level of Fe_i in α-Al₂O₃, alone and with a neighbouring defect", "Capture at the (+3/+2) level of interstitials in α-Al₂O₃", "Capture at the (+3/+2) level of interstitial Fe, in several hosts"], "method": "Every value is calculated by DFT, and not measured, in our plane-wave PAW DFT code. Each is under its method's name: the screened hybrid HSE06; DD-r²SCAN, which is r²SCAN with a share of 1/ε∞ = 0.322 of unscreened exact exchange; the middle-range hybrid HISS; or plain r²SCAN, whose gap is too narrow. The cell has 190 sites, on r²SCAN's lattice, with one mean-value k-point and smooth cutoffs centred on 510 eV (HSE06 and HISS) and 540 eV (DD-r²SCAN and r²SCAN). Each charge's start came from a search of many sites, shapes and spins in r²SCAN and HSE06. HSE06 relaxed those starts. To find two states that a downhill path joins, one charge's structure is then given the other charge and relaxed. Each method relaxed both states at those spins, and followed each along the line through the minima, with closed shells kept unpolarised. Lower electronic states were searched for at both minima's structures, and not at the other points. The points take a looser SCF tolerance than the default, which moved a test's energy by under 0.2 meV. Where the carrier leaves its orbital on the defect, the difference of the two curves is extended as a straight line. Levels have Kumagai and Oba's correction (Phys. Rev. B 89, 195205), and count from that method's own band edges. The ions beyond the cell are added, as a second vibration that a point charge displaces, to the relaxation energies, Huang–Rhys factors, light, barriers and cross-sections. Cross-sections follow Alkauskas, Yan and Van de Walle (Phys. Rev. B 90, 075202), on each method's anharmonic curves. All take HSE06's electron–phonon coupling with the bands within 26 meV of the edge, uncorrected for the cell's charge, and a point charge's Sommerfeld factor at HSE06's harmonic mean mass. That analysis is by our own code. There is no spin–orbit coupling, dispersion term, vibrational entropy or narrowing of the gap by vibrations.", "lab_check": {"result": "This kind missed most of the marks that were set before it was compared with measurements. Only its levels passed. The figures are HSE06's, mostly for Si, Ge and GaN, and no gate oxide or silicon nitride was checked.", "levels": "Passed in HSE06 and DD-r²SCAN, and missed in the other two. 55 of 57 were found, and missed by 0.13 eV on average (10% of the gap), and by up to 0.67. DD-r²SCAN's missed by 0.13, HISS's by 0.18 and r²SCAN's by 0.28. Differences within a host missed by 0.14 eV, which is 90% of their mean size, though those over 0.2 eV had the right sign in 93% of pairs. The only three in oxides (Ga₂O₃ and ZnO) were all about 0.4 eV too shallow (34 to 71% of their depth). HSE06's gaps of GaN and AlN are 8% too narrow, and the other hybrids' 5 to 16% too wide. Oxides' gaps may be further off.", "relaxation_energies": "Missed. 20 were too large by 0.17 eV on average (53% of the measured mean), as an offset and not a factor, and the other hybrids' were larger still. In GaN about 0.07 eV of that comes from how the measured ones are defined. Changes within a host were good to 28%, and those over 0.1 eV had the right sign in 96% of pairs. Ten phonon energies were 37% too low, largely as they leave out the ions beyond the cell.", "light": "Missed. All 16 energies were too low, by 0.45 eV on average (17%; DD-r²SCAN's missed by 12% and HISS's by 11%) and by up to 1.3 in ZnO, though changes over 0.2 eV within a host all had the right sign. Ten widths in GaN were within 11% on average, but their order was unreliable.", "cross_sections": "Missed badly. 30 of 44 got a value. The 16 that release under three times their relaxation energy were off by a median factor of 10, and by up to 10⁵. The other 14 were off by a median factor of about 6,000, and by up to 10¹⁰ or more, nearly all too low, as were all 7 at attractive centres.", "barriers": "Missed. The cross-sections' own had a value for only 11, which missed by 0.02 eV on average, or as much as their size. Of the 16 classical barriers on the curves, 8 were under 0.1 eV, and the rest were 0.12 to 2.3 eV. So a high barrier or a small cross-section here doesn't show that the real capture is slow."}, "known_error": "A random sample, of 69 levels of 25 defects, was repeated in HSE06 in a cell about twice as large, at one k-point. In gaps over 2 eV the levels moved by 0.3% of the gap on average, the relaxation energies by 1.5% of their mean and the barriers by 5% of theirs. In narrower gaps those were 1.3%, 7% and 27%, the last mostly in a few cases. Cross-sections typically moved under twofold, but at worst by over 10⁵ (in Ge). By the later, fuller set of those repeats, about one in nine distances between the minima, and one in seven Huang–Rhys factors, moved by 10% or more. Searching 26 crossings in all coordinates changed their barriers by about 20% of their mean, and lowered 5 by over 0.1 eV. In a small cell, VASP's HSE06 repeated 172 sums of the two relaxation energies to 0.3% of their mean in the wider gaps, and to 0.5% in the narrower. In one more it ended in another electronic state, and was 55% higher. A barrier that rests on an extended curve is rough. Searching 47 defects again, with three times the random moves, found a state that was over 0.1 eV lower at 5 of their 154 stable charges (3%), all in oxides.", "definitions": "Q is the mass-weighted distance along the straight line from the higher charge's minimum (x = 0) to the lower's (x = 1). A charge's relaxation energy is its energy at the other's structure above its own minimum. Its phonon energy is from the cell's curvature along Q about that minimum, and its Huang–Rhys factor counts the phonons in its relaxation. A barrier on the curves is the least classical energy at which the two states meet, with the carrier at its band's edge. Tunnelling or a crossing off the line can make a real activation energy far lower, and a repulsive centre's field adds to it. Marcus's is (released − λ)²/4λ, for the mean relaxation energy λ, where the two are within twofold. A capture is inverted if it releases more than the final charge's relaxation energy. Light's energies are vertical ones, between the level and that band's edge. They're given where they lie in the gap and both charges keep the carrier on the defect, and don't show that it glows. A width is at half height, for a Gaussian. It takes one vibration along the line for all those in the cell, and so is narrower than they would give wherever soft and stiff ones both take part. A cross-section is for direct capture by many phonons alone, into one final structure, and is the coefficient over √(3kT/m), with the density-of-states mass. It leaves out capture through excited or hydrogen-like states, other vibrations, Auger capture and light, so a real one can be far larger. The carrier is taken to be in its band, though many oxides trap holes by themselves. A host's atom between the sites, with an empty site beside it, has sometimes just swung aside by about 1 Å, with its bonds whole. A small v is a vacancy.", "notes_with_values_in_HSE06_unless_they_name_another_method": ["Some of these results are doubtful; see the notes after them."], "band_gap_eV": {"HSE06": 8.11, "DD-r²SCAN": 10.15, "HISS": 9.45, "r²SCAN": 7.15}, "level_above_valence_band_eV": {"HSE06": 1.95, "DD-r²SCAN": 2.92, "HISS": 2.37, "r²SCAN": 1.36}, "distance_between_the_minima_u½Å": {"HSE06": 1.04, "DD-r²SCAN": 1.07, "HISS": 1.07, "r²SCAN": 1.0}, "longest_move_of_an_atom_Å": {"HSE06": 0.07, "DD-r²SCAN": 0.07, "HISS": 0.08, "r²SCAN": 0.07}, "part_of_each_relaxation_energy_from_ions_beyond_the_cell_eV": 0.39, "states": [{"charge": 3, "net_spin_μB": 1, "structure_in_HSE06": "One Fe lies between the sites, with 6 O at 1.88 to 1.89 Å and 2 Al at 2.27 Å.", "relaxation_energy_eV": {"HSE06": 1.14, "DD-r²SCAN": 1.22, "HISS": 1.23, "r²SCAN": 1.07}, "phonon_energy_meV": {"HSE06": 77, "DD-r²SCAN": 78, "HISS": 79, "r²SCAN": 75}, "Huang_Rhys_factor": {"HSE06": 13.0, "DD-r²SCAN": 14.0, "HISS": 14.0, "r²SCAN": 13.0}}, {"charge": 2, "net_spin_μB": 0, "structure_in_HSE06": "One Fe lies between the sites, with 6 O at 1.94 Å and 2 Al at 2.22 Å.", "relaxation_energy_eV": {"HSE06": 1.17, "DD-r²SCAN": 1.24, "HISS": 1.25, "r²SCAN": 1.1}, "phonon_energy_meV": {"HSE06": 78, "DD-r²SCAN": 79, "HISS": 79, "r²SCAN": 77}, "Huang_Rhys_factor": {"HSE06": 14.0, "DD-r²SCAN": 14.0, "HISS": 14.0, "r²SCAN": 13.0}}], "electron_capture": {"reaction": "Fe_i(+3) + e⁻ → Fe_i(+2)", "centre": "attractive", "energy_released_eV": {"HSE06": 6.17, "DD-r²SCAN": 7.23, "HISS": 7.08, "r²SCAN": 5.79}, "barrier_on_the_curves_eV": {"HSE06": "over 2.5", "DD-r²SCAN": "over 2.5", "HISS": "over 2.5", "r²SCAN": "over 2.5"}, "Marcus's_barrier_eV": {"HSE06": "over 2.5", "DD-r²SCAN": "over 2.5", "HISS": "over 2.5", "r²SCAN": "over 2.5"}, "emitted_light_eV": {"HSE06": 5.0, "DD-r²SCAN": 5.99, "HISS": 5.83, "r²SCAN": 4.69}, "its_width_at_0_K_eV": {"HSE06": 0.75, "DD-r²SCAN": 0.78, "HISS": 0.78, "r²SCAN": 0.73}, "absorbed_light_that_frees_the_carrier_eV": {"HSE06": 7.31, "DD-r²SCAN": 8.44, "HISS": 8.31, "r²SCAN": 6.86}, "doubts_on_the_cross_section": "In HSE06 the capture releases over three times its relaxation energy, where one vibration gives far too little, and other routes usually take over. The coupling along the line is very weak, as it is where symmetry forbids it, so other vibrations, or a band just past the edge, may carry the capture. The coupling is that of one of several orbitals of nearly the same energy, so the carrier's own may differ. An attractive centre often captures much faster through its hydrogen-like states.", "direct_multiphonon_cross_section_at_300_K_cm²": {"HSE06": "under 1e-24", "DD-r²SCAN": "under 1e-24", "HISS": "under 1e-24", "r²SCAN": "under 1e-24"}, "in_HSE06": {"coupling_eV_per_u½Å": 0.0005, "coupling_taken_at": "Fe_i(+2)", "Sommerfeld_factor_at_300_K": 30.0}}, "hole_capture": {"reaction": "Fe_i(+2) + h⁺ → Fe_i(+3)", "centre": "repulsive", "energy_released_eV": {"HSE06": 1.95, "DD-r²SCAN": 2.92, "HISS": 2.37, "r²SCAN": 1.36}, "barrier_on_the_curves_eV": {"r²SCAN": 0.02}, "Marcus's_barrier_eV": {"HSE06": 0.14, "DD-r²SCAN": 0.59, "HISS": 0.26, "r²SCAN": 0.02}, "emitted_light_eV": {"HSE06": 0.8, "DD-r²SCAN": 1.71, "HISS": 1.14, "r²SCAN": 0.29}, "its_width_at_0_K_eV": {"DD-r²SCAN": 0.76, "HISS": 0.77}, "absorbed_light_that_frees_the_carrier_eV": {"HSE06": 3.11, "DD-r²SCAN": 4.16, "HISS": 3.62, "r²SCAN": 2.46}, "doubts_on_the_cross_section": "The coupling along the line is very weak, as it is where symmetry forbids it, so other vibrations, or a band just past the edge, may carry the capture. A point charge overstates the repulsion of so heavy or weakly screened a carrier.", "direct_multiphonon_cross_section_at_300_K_cm²": {"HSE06": "under 1e-24", "DD-r²SCAN": "under 1e-24", "HISS": "under 1e-24", "r²SCAN": "under 1e-24"}, "in_HSE06": {"coupling_eV_per_u½Å": 0.0, "coupling_taken_at": "Fe_i(+3)", "Sommerfeld_factor_at_300_K": 5.9e-06}}, "agreement_between_methods": {"the_level_lies": {"in the gap's lower half": "HSE06, DD-r²SCAN, HISS and r²SCAN"}, "the_lower_barrier_on_the_curves_is": {"the hole's": "HSE06, DD-r²SCAN, HISS and r²SCAN"}, "the_electron's_capture_is": {"inverted": "HSE06, DD-r²SCAN, HISS and r²SCAN"}, "the_hole's_capture_is": {"inverted": "HSE06, DD-r²SCAN, HISS and r²SCAN"}, "range_of_λ_among_the_hybrids_as_percent_of_its_mean": 7}, "atoms_in_HSE06": {"orbital_that_takes_the_carrier": "By Löwdin's projections at x = 0.5 and one k-point, which can make like atoms differ, it has 89% on Fe1 (mostly d), and 0% on the half of the atoms that is furthest from the defect.", "bonds_and_near_distances_that_change_most_Å_from_+3_to_+2": ["O2–Al7 2.154 → 2.060", "O1–Al8 2.154 → 2.060", "O4–Al5 2.148 → 2.060", "O3–Al6 2.148 → 2.060", "O6–Al4 2.139 → 2.060", "O5–Al3 2.139 → 2.060"], "columns": "atom | place at x = 0, in Å from the defect's middle | move to x = 1, in Å | moments at x = 0 and 1, in μB | Bader charges likewise", "nearest_atoms": ["Fe1 | 0.00 0.00 0.00 | 0.00 0.00 0.00 | 0.93 0.00 | 1.48 1.06", "O1 | 1.55 0.03 1.06 | 0.06 0.03 0.02 | 0.01 0.00 | -1.55 -1.62", "O2 | -1.55 -0.03 -1.06 | -0.06 -0.03 -0.02 | 0.01 0.00 | -1.55 -1.62", "O3 | -0.74 -1.36 1.06 | -0.01 -0.07 0.02 | 0.01 0.00 | -1.56 -1.62", "O4 | 0.74 1.36 -1.06 | 0.01 0.07 -0.02 | 0.01 0.00 | -1.56 -1.62", "O5 | -0.81 1.34 1.06 | -0.05 0.03 0.01 | 0.00 0.00 | -1.56 -1.62", "O6 | 0.81 -1.34 -1.06 | 0.05 -0.03 -0.01 | 0.00 0.00 | -1.56 -1.63", "Al1 | 0.00 0.00 -2.27 | 0.00 0.00 0.05 | 0.00 0.00 | 2.58 2.58", "Al2 | 0.00 0.00 2.27 | 0.00 0.00 -0.05 | 0.00 0.00 | 2.58 2.58", "Al3 | -2.44 1.38 2.45 | 0.02 0.00 -0.02 | 0.00 0.00 | 2.59 2.59", "Al4 | 2.44 -1.38 -2.45 | -0.02 0.00 0.02 | 0.00 0.00 | 2.59 2.59", "Al5 | -0.03 2.80 -2.46 | 0.01 -0.02 0.02 | 0.00 0.00 | 2.59 2.59", "Al6 | 0.03 -2.80 2.46 | -0.01 0.02 -0.02 | 0.00 0.00 | 2.59 2.59", "Al7 | -2.41 -1.42 -2.46 | 0.01 0.02 0.03 | 0.00 0.00 | 2.59 2.59", "Al8 | 2.41 1.42 2.46 | -0.01 -0.02 -0.03 | 0.00 0.00 | 2.59 2.59"]}, "curves_in_HSE06": {"columns": "x | Q in u½Å | the cell's energy in eV above its own minimum, of Fe_i(+3) | of Fe_i(+2). Brackets mark a point that the curve leaves out, as one charge's electrons are changing their state there or before it, and a dash one that wasn't obtained.", "points": ["-1.83 | -1.90 | 2.604 | 6.137", "-1.35 | -1.40 | 1.403 | 4.229", "-0.89 | -0.92 | 0.602 | 2.732", "-0.43 | -0.45 | 0.141 | 1.574", "0.00 | 0.00 | 0.000 | 0.770", "0.25 | 0.26 | 0.047 | 0.434", "0.50 | 0.52 | 0.188 | 0.193", "0.75 | 0.78 | 0.422 | 0.048", "1.00 | 1.04 | 0.749 | 0.000", "1.43 | 1.48 | 1.516 | 0.141", "1.88 | 1.95 | 2.619 | 0.602", "2.34 | 2.43 | (4.021) | 1.402", "2.82 | 2.92 | – | 2.603"]}, "host_crystal": {"primitive_cell_Å": ["-4.7596 0.0000 0.0000", "2.3798 -4.1219 0.0000", "-2.3798 1.3740 4.3321"], "supercell_matrix": [[-2, -3, -1], [0, 2, -1], [3, 0, -1]], "nearest_image_Å": 12.7, "means_over_directions_in_r²SCAN": {"optical_permittivity": 3.1, "static_permittivity": 10.1, "mean_longitudinal_optical_phonon_meV": 108}, "masses_of_one_band_and_valley_in_HSE06": {"electron": {"density_of_states": 0.38, "harmonic_mean": 0.38}, "hole": {"density_of_states": 2.1, "harmonic_mean": 0.9}}}, "notes_on_the_results": {"notes_with_values_in_HSE06_unless_they_name_another_method": ["At the other charge's structure Fe_i(+3) has a lower electronic state than the one whose values are given: by 0.27 eV in DD-r²SCAN (net spin 5 μB).", "In the search for starts Fe_i(+2) had another spin within 0.1 eV, so its spin is undecided.", "At its own structure Fe_i(+2) has a lower electronic state than the one whose values are given: by 0.19 eV in DD-r²SCAN (net spin 4 μB) and 0.02 eV in r²SCAN (net spin 0 μB)."]}, "run_times": ["HSE06 relaxation and search for lower electronic states in our DFT code, 3 runs (191 atoms): 35 to 57 s each on one H100.", "HSE06 in our DFT code: both charges' relaxations, the points of both curves, and the searches for lower electronic states (191 atoms): 283 s on one H100.", "HSE06 relaxation of the perfect supercell, and band edges in the primitive cell, in our DFT code (190 atoms): 22 s on one H200.", "HSE06 electron–phonon couplings with the band edges in our DFT code (191 atoms): 137 s on one H100.", "DD-r²SCAN in our DFT code: both charges' relaxations, the points of both curves, and the searches for lower electronic states (191 atoms): 450 s on one H100.", "DD-r²SCAN relaxation of the perfect supercell, and band edges in the primitive cell, in our DFT code (190 atoms): 14 s on one H200.", "HISS in our DFT code: both charges' relaxations, the points of both curves, and the searches for lower electronic states (191 atoms): 377 s on one H100.", "HISS relaxation of the perfect supercell, and band edges in the primitive cell, in our DFT code (190 atoms): 28 s on one H200.", "r²SCAN in our DFT code: both charges' relaxations, the points of both curves, and the searches for lower electronic states (191 atoms): 2,527 s on 32 vCPUs (AMD EPYC 9755).", "r²SCAN relaxation of the perfect supercell, and band edges in the primitive cell, in our DFT code (190 atoms): 12 s on 32 vCPUs (AMD EPYC)."]}